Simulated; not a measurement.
{"formula": "Yb(NO3)3", "space_group": "P2_1/c", "property": "a calculation that gave no result", "of": {"calculation": "small strains"}, "method": {"name": "small strains, for the crystal as relaxed in r²SCAN+rVV10", "program": "The DFT code for the ground state"}, "notes": ["The remaining notes are on the crystal's structure and ground state.", "r²SCAN binds trivalent Yb too weakly, by about 0.6 eV for each Yb atom beyond its usual error, and divalent YbCl₂ by 0.4, in our tests against measurement. It also puts Yb's filled 4f levels too high, which narrows the gap of a compound of divalent Yb or closes it.", "Beside the open 4f shell of trivalent Ce, Eu or Yb, the gap in r²SCAN+rVV10 usually opens at the 4f levels, and was 4 to 8 times too narrow in our tests on five oxides.", "r²SCAN+rVV10 can choose the wrong magnetic order, or give one to a crystal that really has none."], "caution": "The crystal's structure or ground state is in some doubt; see the notes after the results.", "structure": {"cell": {"a": 10.839, "b": 6.037, "c": 9.484, "beta": 93.08}, "sites": [["Yb", "4e", 0.2375, 0.1818, 0.211], ["N", "4e", 0.0089, 0.1137, 0.671], ["N", "4e", 0.2882, 0.731, 0.1955], ["N", "4e", 0.3826, 0.2143, 0.9692], ["O", "4e", 0.048, 0.2467, 0.5821], ["O", "4e", 0.0815, 0.0672, 0.7755], ["O", "4e", 0.0956, 0.5338, 0.8436], ["O", "4e", 0.2194, 0.6765, 0.6021], ["O", "4e", 0.2636, 0.2332, 0.9565], ["O", "4e", 0.3151, 0.5316, 0.187], ["O", "4e", 0.3311, 0.6543, 0.7962], ["O", "4e", 0.4269, 0.1526, 0.0857], ["O", "4e", 0.4419, 0.2408, 0.3669]], "relaxed_in": "r²SCAN+rVV10", "starting_structure": "a calculated one from the Materials Project"}, "ground_state": {"method": "r²SCAN+rVV10", "program": "dft", "energy_above_hull_meV_per_atom": 0, "magnetic_order": "antiferromagnetic", "kind_of_order_is_decided_in_this_method": false}, "notes_on_the_results": {"notes": ["A strained cell's calculation didn't finish.", "The remaining notes are on the crystal's structure and ground state.", "The magnetic order is undecided, since the lowest states are too close to rank with confidence.", "The gap depends on the order: in r²SCAN+rVV10 and on the same k-points, another state, with a net moment of 0.5 μB per formula unit, has a gap that is 0.05 eV narrower."]}, "run_times": {"this_calculation": ["r²SCAN+rVV10 relaxation in a fixed cell for the elastic constants, 4 runs (52 atoms, 90 k-points, spin-polarised): from 37 min (12 steps) to 83 min (10 steps) on 16 vCPUs, summing to 3.6 h.", "r²SCAN+rVV10 relaxation in a fixed cell for the elastic constants, with its SCF unconverged (52 atoms, 90 k-points, spin-polarised): 15 min on 16 vCPUs (AMD EPYC).", "r²SCAN+rVV10 relaxation in a fixed cell for the elastic constants, unfinished (52 atoms, 90 k-points, spin-polarised): 5.0 h on 32 vCPUs (Intel Xeon).", "Together these used 221 vCPU-hours."]}}